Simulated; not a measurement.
{"formula": "Sr2In2O5", "space_group": "C2/m", "property": "point defect", "of": {"defect": "Sn on In's site"}, "method": {"name": "HSE06 supercell at one k-point, with the atoms held where r²SCAN left them after a search in PBEsol, and corrected for its size", "program": "VASP 6.6.1, with our DFT code for the band gap and the permittivities, and pydefect 0.10.1 for the correction"}, "notes": ["Charges from +1 to −1 were calculated, in a supercell of 72 atoms whose images lie 10.6 Å apart. There, at one mean-value k-point, away from Γ, VASP relaxed eleven defect structures with PBEsol, and then, with r²SCAN, the best at each charge that the defect held. A relaxation stops, often at its first step in the second functional, once it is predicted to gain under 4 meV more in the first or 8 meV in the second, and that gain is counted. One that runs out of steps may have up to 50 meV left. The size correction (after Kumagai and Oba) uses a static permittivity of 10.8 to 18.6 by axis.", "Only the nearest neighbours are listed, so longer bonds may be left out.", "The remaining notes are on the crystal's structure and ground state.", "The gap of an oxide of Zn, Cd, In or tetravalent Sn in r²SCAN is often half the real one."], "caution": "Some of these results are doubtful; see the notes after them.", "structure": {"cell": {"a": 11.621, "b": 4.124, "c": 6.694, "beta": 123.84}, "sites": [["Sr", "4i", 0.3756, 0, 0.7252], ["In", "4i", 0.1117, 0, 0.8079], ["O", "2a", 0, 0, 0], ["O", "4i", 0.122, 0, 0.4998], ["O", "4i", 0.3497, 0, 0.0836]], "relaxed_in": "r²SCAN", "starting_structure": "a calculated one from the Alexandria database"}, "values": {"host_band_gap_eV": 3.03, "stable_charges": [1, 0], "transition_levels": [{"charges": "+1/0", "above_valence_band_eV": 3.01, "below_conduction_band_eV": 0.02, "kind": "shallow donor"}]}, "ground_state": {"method": "r²SCAN", "program": "our DFT code", "energy_above_hull_meV_per_atom": 87, "magnetic_order": "none"}, "notes_on_the_results": {"notes": ["VASP then ran HSE06 on two of the defect's structures and on the perfect cell, with the atoms held. Those are the states that were stable in r²SCAN or might become so, and the hybrid hasn't tested any other charge. The valence-band top is the perfect cell's highest level, moved by r²SCAN's step from its k-point to the true top, and the gap of 3.0 eV is HSE06's by our DFT code.", "As the Fermi level rises through the gap, the defect's charge goes from +1 to 0. (+1/0) is shallow: no deeper state of its electron was found, and a hydrogen-like model with a calculated band mass of 0.3 free-electron masses binds it by roughly 0.022 eV. No negative state was found to be stable in the gap.", "Counting from the valence-band top, the study from r²SCAN's energies, in the same gap, has (+1/0) shallow, about 0.022 eV from the conduction-band bottom by a hydrogen-like model.", "At a charge of +1, it has 6 O at 2.05 to 2.22 Å, where In had 6 O at 2.13 to 2.32 Å.", "In HSE06 some of the charge is in a band at a charge of 0, so that state is left out.", "At a charge of −1 the extra electrons spread widely from each of the search's usual starting structures that settled in PBEsol, whose conduction band lies too low. So four distorted starting structures were relaxed again at a k-point where that band lies 0.81 eV higher. The lowest structure that kept those electrons localised was relaxed in r²SCAN at the usual k-point, and kept them there too.", "These further numbers aren't settled. A state at a charge of 0 isn't counted, since some of the charge is in a band. If it is counted, then by HSE06's own states, at +1 and 0, (+1/0) lies 0.43 eV inside the conduction band. The energy of so spread an electron depends on the cell. At its one k-point, the perfect crystal's lowest empty level lies 0.76 eV above the conduction-band bottom, and the electron gains up to 0.12 eV by exchange with itself.", "A shallow level's depth isn't the hybrid's own, since the model takes its mass and permittivity from the study in r²SCAN. HSE06 often makes so wide a gap too narrow, by a few tenths of an eV or, in the widest, by over 2 eV, so levels may lie further from one edge or both than is given, and one just inside the true gap may be missed.", "The remaining notes are on the crystal's structure and ground state.", "Another structure of this formula, a measured one (COD 2002271) in space group Ima2, lies 41 meV per atom below the crystal."], "on_the_method": {"known_error": "Twenty donors' levels were 0.13 eV from measured ones on average, but the eight deeper than 0.1 eV were 0.3 off and the worst 1.2."}}, "run_times": {"this_property": ["Our DFT code, r²SCAN single point (9 atoms, 72 k-points): 4 s on 4 vCPUs (AMD EPYC).", "Our DFT code, HSE06 single point with band energies (9 atoms, 72 k-points, bands at 3 k-points): 80 s on 16 vCPUs (Intel Xeon).", "Our DFT code, r²SCAN single point with band energies (9 atoms, 135 k-points, bands at 4 k-points): 4 s on 4 vCPUs (AMD EPYC).", "Our DFT code, r²SCAN DFPT Γ-point phonons, permittivity and Born charges with their ground state (9 atoms, 120 k-points, further k-points of its own for the field's response): 32 s on 16 vCPUs (AMD EPYC).", "pydefect, finite-size charge corrections, 15 runs: 2 to 3 s each on 4 vCPUs (AMD EPYC), summing to 34 s.", "Its runs, timed or not, include those on the perfect crystal, and the semilocal search for the defect's structures."]}}